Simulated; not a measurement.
{"material": "AlN with Ca on 12.5% of the cation sites and Ti on 12.5% of the cation sites, stress-free", "wanted": "its permittivity, stiffness and piezoelectric constants", "series": ["AlN with 6 X on cation sites and 6 Ti on cation sites, in a cell of 48 formula units, stress-free: the element X changes", "AlN with n Ca on cation sites and n Ti on cation sites, in a cell of 48 formula units, stress-free: the number n changes", "AlN with 6 Ca on cation sites and 6 X on cation sites, in a cell of 48 formula units, stress-free: the element X changes"], "method": "Plane-wave PAW DFT in our DFT code, at 0 K, in a neutral periodic cell of 48 formula units, Al36Ca6Ti6N48, with a smooth cutoff centred at 570 eV (510 in HSE06). Structures were searched with the learned potential PET-MAD, and relaxed on the forces of r²SCAN+rVV10. The cations are in one fixed quasi-random arrangement. The cell's a and c are relaxed, and it keeps its hexagonal shape. Values in r²SCAN, PBEsol, LDA and HSE06 are each relaxed again in that functional, on its own lattice. Gaps are between the last filled and the first empty level on four k-points that include Γ, after a search for lower electronic states. Optical permittivities and Born charges are by perturbation theory, on k-points that our DFT code refines. The ions' harmonic response, the stiffness and the Berry phases are by finite differences on the k-point (¼, ¼, ¼), and in HSE06 on those four points.", "definitions": "Permittivities are relative and at fixed strain, stiffnesses are at fixed field, and piezoelectric constants are the proper ones. All are those of one domain, with no part from moving walls, hopping defects or a change of phase. Axis 3 is c, from a cation to the anion that it bonds along c, and the tensors are averaged about it. d33f = e33/C33 and e31f = e31 − e33·C13/C33 are a clamped film's, kt² = e33²/(e33² + ε₀·ε33·C33), and the sound speed is the longitudinal one at open circuit. The effective polar frequency is that at which one vibration with all the Born charges' strength would give the ions' part of the permittivity. The shifts are means along axis 3, for a field or a strain along it, and linearity is tested only there. Coordinations are Hoppe's effective ones.", "known_errors": ["Mean errors of r²SCAN+rVV10 against measurements at room temperature, with marks that were set beforehand: undoped wurtzites' stiffness, 5% on 15 values (mark 10%); undoped wurtzites' piezoelectric constants, 17% on 6 values (mark 20%); undoped wurtzites' static permittivity, 8% on 5 values (mark 15%); AlScN's stiffness, 5% on 14 values (mark 10%) and 8% on 6 changes with doping (mark 50%); AlScN's piezoelectric constants e, 10% on 11 values (mark 20%) and 22% on 2 changes with doping (mark 50%); AlScN's piezoelectric constants d, 13% on 7 values (mark 30%); d33 in wurtzite alloys other than AlScN, 57% on 4 values (mark 30%), which misses; their gain in d33, 37% on 6 changes with doping (mark 50%); AlN alloys' coupling, 36% on 7 values (mark 30%) and 65% on 2 changes with doping (mark 50%), which misses; AlN alloys' sound speed, 6% on 5 values (mark 7%) and 20% on 3 changes with doping (mark 50%); AlN alloys' static permittivity, 19% on 8 values (mark 20%); wurtzites' optical permittivity, 12% on 11 values (mark 10%) and 37% on 5 changes with doping (mark 50%), which misses.", "For AlN and its alloys alone, the sizes were off by these amounts: static permittivity −35 to +15% (9 values); constants e −13 to +24% (14 values); constants d −22 to +28% (9 values); coupling −4 to +94% (7 values); stiffness −16 to +14% (19 values); optical permittivity −6 to −3% (3 values).", "Most alloys' measured values are films' or resonators', and laboratories differ by up to about half, so that error may not all be the method's. Strained films, GaN's piezoelectric constants and hosts other than AlN, GaN and ZnO weren't checked against measurements.", "Against denser k-meshes, in three alloys, the semilocal permittivities, stiffnesses and e33 moved by 0.2% at most, and the shears' e by under 2%.", "In 8 polar cells VASP, along our DFT code's patterns of shifts, differed on average by 12.6% in the ions' part of ε33, 1.2% in e33 and 0.3% in C33.", "In 12 nitride alloys, the standard deviation between two or three quasi-random arrangements was 0 to 8% in e33, 1 to 12% in d33f and 0 to 5% in ε33."], "phases": {"wurtzite": {"static_permittivity_33": {"r²SCAN+rVV10": 11.61, "r²SCAN": 11.64, "PBEsol": 12.51, "LDA": 12.27, "HSE06": 11.49}, "static_permittivity_11": {"r²SCAN+rVV10": 9.63, "r²SCAN": 9.67, "PBEsol": 10.28, "LDA": 10.08, "HSE06": 9.48}, "optical_permittivity_33": {"r²SCAN+rVV10": 5.2, "r²SCAN": 5.17, "PBEsol": 5.73, "LDA": 5.67, "HSE06": 4.91}, "optical_permittivity_11": {"r²SCAN+rVV10": 4.94, "r²SCAN": 4.92, "PBEsol": 5.4, "LDA": 5.35, "HSE06": 4.7}, "e33_C_per_m2": {"r²SCAN+rVV10": 1.68, "r²SCAN": 1.62, "PBEsol": 1.79, "LDA": 1.88, "HSE06": 1.66}, "e31_C_per_m2": {"r²SCAN+rVV10": -0.53, "r²SCAN": -0.51, "PBEsol": -0.57, "LDA": -0.6, "HSE06": -0.51}, "e15_C_per_m2": {"r²SCAN+rVV10": -0.29, "r²SCAN": -0.27, "PBEsol": -0.31, "LDA": -0.33, "HSE06": -0.27}, "d33_pm_per_V": {"r²SCAN+rVV10": 9.5, "r²SCAN": 8.9, "PBEsol": 11.5, "LDA": 11.9, "HSE06": 9.3}, "d31_pm_per_V": {"r²SCAN+rVV10": -3.6, "r²SCAN": -3.4, "PBEsol": -4.4, "LDA": -4.6, "HSE06": -3.5}, "d15_pm_per_V": {"r²SCAN+rVV10": -3.0, "r²SCAN": -2.8, "PBEsol": -3.5, "LDA": -3.6, "HSE06": -2.8}, "d33f_pm_per_V": {"r²SCAN+rVV10": 6.31, "r²SCAN": 6.07, "PBEsol": 7.35, "LDA": 7.48, "HSE06": 6.24}, "e31f_C_per_m2": {"r²SCAN+rVV10": -1.27, "r²SCAN": -1.19, "PBEsol": -1.41, "LDA": -1.52, "HSE06": -1.23}, "thickness_coupling_kt2_percent": {"r²SCAN+rVV10": 9.4, "r²SCAN": 8.7, "PBEsol": 10.6, "LDA": 11.5, "HSE06": 9.2}, "C33_GPa": {"r²SCAN+rVV10": 266, "r²SCAN": 267, "PBEsol": 243, "LDA": 252, "HSE06": 266}, "C11_GPa": {"r²SCAN+rVV10": 310, "r²SCAN": 309, "PBEsol": 291, "LDA": 306, "HSE06": 312}, "C12_GPa": {"r²SCAN+rVV10": 141, "r²SCAN": 138, "PBEsol": 137, "LDA": 146, "HSE06": 140}, "C13_GPa": {"r²SCAN+rVV10": 116, "r²SCAN": 113, "PBEsol": 114, "LDA": 122, "HSE06": 115}, "C44_GPa": {"r²SCAN+rVV10": 95, "r²SCAN": 95, "PBEsol": 87, "LDA": 91, "HSE06": 96}, "sound_speed_along_c_km_per_s": {"r²SCAN+rVV10": 9.41, "r²SCAN": 9.41, "PBEsol": 9.07, "LDA": 9.17, "HSE06": 9.4}, "gap_eV": {"r²SCAN+rVV10": 1.42, "r²SCAN": 1.43, "PBEsol": 1.22, "LDA": 1.2, "HSE06": 2.45}, "lattice_constants_A": {"r²SCAN+rVV10": [3.22, 5.048], "r²SCAN": [3.224, 5.059], "PBEsol": [3.226, 5.044], "LDA": [3.201, 4.998], "HSE06": [3.221, 5.047]}, "what_explains_them_in_r²SCAN+rVV10": {"c_over_a": 1.568, "mean_u": 0.3874, "least_and_most_buckling_of_a_column_A": [0.18, 0.71], "volume_per_cation_site_A3": 22.67, "density_g_per_cm3": 3.314, "by_element": {"Al": {"coordination": 3.9, "bond_A": 1.899, "bader_charge_e": 2.49, "born_charge_11_33_e": [2.63, 2.76], "shift_against_N_pm_per_MV_per_cm": 0.26, "shift_against_N_pm_per_percent_of_strain": 0.86}, "Ti": {"coordination": 3.9, "bond_A": 1.93, "bader_charge_e": 2.03, "born_charge_11_33_e": [3.4, 3.64], "shift_against_N_pm_per_MV_per_cm": 0.31, "shift_against_N_pm_per_percent_of_strain": 1.72}, "Ca": {"coordination": 4.0, "bond_A": 2.257, "bader_charge_e": 1.43, "born_charge_11_33_e": [2.15, 2.26], "shift_against_N_pm_per_MV_per_cm": 0.35, "shift_against_N_pm_per_percent_of_strain": 2.17}, "N": {"coordination": 3.6, "bond_A": 1.911, "bader_charge_e": -2.3, "born_charge_11_33_e": [-2.67, -2.81]}}, "largest_shear_stress_that_the_held_shape_leaves_GPa": 1.4, "effective_polar_frequency_11_33_per_cm": [596, 535], "ions'_part_of_the_permittivity_33": {"linear": 6.41, "between fields of ±1 MV/cm": 6.4}, "with_the_ions_clamped": {"e33_C_per_m2": -0.53, "C33_GPa": 399}, "ions'_part_of_e33_C_per_m2": {"linear": 2.21, "between strains of ±0.5%": 2.21}}}}, "changes": {"from": "AlN, stress-free", "the wurtzite phase's static permittivity along c": {"r²SCAN+rVV10": 2.46, "r²SCAN": 2.47, "PBEsol": 2.72, "LDA": 2.74, "HSE06": 2.34, "methods_agree_on_the_sign": "yes"}, "the wurtzite phase's e33, in C/m²": {"r²SCAN+rVV10": 0.17, "r²SCAN": 0.16, "PBEsol": 0.2, "LDA": 0.24, "HSE06": 0.13, "methods_agree_on_the_sign": "yes"}, "the wurtzite phase's d33 with its plane clamped, in pm/V": {"r²SCAN+rVV10": 2.39, "r²SCAN": 2.26, "PBEsol": 2.87, "LDA": 3.05, "HSE06": 2.22, "methods_agree_on_the_sign": "yes"}, "the wurtzite phase's thickness coupling kt², in %": {"r²SCAN+rVV10": 2.6, "r²SCAN": 2.3, "PBEsol": 3.0, "LDA": 3.6, "HSE06": 2.1, "methods_agree_on_the_sign": "yes"}, "the wurtzite phase's C33, in GPa": {"r²SCAN+rVV10": -118, "r²SCAN": -117, "PBEsol": -111, "LDA": -119, "HSE06": -115, "methods_agree_on_the_sign": "yes"}}, "r²SCAN+rVV10_structure_of_the_wurtzite_phase": {"cell_A": [[9.661, 0.0, 0.0], [0.0, 11.155, 0.0], [0.0, 0.0, 10.096]], "fractional_positions": {"Al": "0.9959 0.9970 0.9994; 0.1614 0.2554 0.0029; 0.0008 0.1633 0.2507; 0.1587 0.4112 0.2530; 0.9959 0.9993 0.5026; 0.1557 0.2571 0.5007; 0.9950 0.1688 0.7485; 0.1528 0.4171 0.7465; 0.9993 0.4985 0.9968; 0.9954 0.6662 0.2569; 0.1601 0.9227 0.2579; 0.9947 0.5020 0.5066; 0.1503 0.7520 0.5011; 0.9916 0.6666 0.7471; 0.1559 0.9094 0.7472; 0.3298 0.1726 0.2570; 0.5032 0.4137 0.2558; 0.5068 0.2526 0.4954; 0.3264 0.4940 0.0171; 0.5086 0.7384 0.0039; 0.5077 0.9241 0.2614; 0.5137 0.7504 0.4966; 0.5097 0.9019 0.7462; 0.8366 0.2530 0.9950; 0.6698 0.1613 0.2572; 0.6735 0.9980 0.5050; 0.8346 0.2447 0.5030; 0.6716 0.1694 0.7418; 0.8372 0.4160 0.7490; 0.6741 0.4992 0.0012; 0.8353 0.7500 0.9953; 0.8343 0.9224 0.2570; 0.6758 0.5010 0.5033; 0.8370 0.7541 0.5042; 0.6804 0.6678 0.7477; 0.8407 0.9154 0.7491", "Ti": "0.1557 0.7455 0.0051; 0.5036 0.2618 0.0097; 0.3313 0.6685 0.2398; 0.3248 0.4966 0.4862; 0.8376 0.4121 0.2487; 0.6742 0.6684 0.2480", "Ca": "0.3364 0.9952 0.9890; 0.3332 0.9996 0.4927; 0.3294 0.1627 0.7374; 0.5006 0.4195 0.7456; 0.3346 0.6815 0.7534; 0.6684 0.0019 0.9842", "N": "0.9982 0.0019 0.1895; 0.1593 0.2516 0.1926; 0.9975 0.1647 0.4386; 0.1476 0.4199 0.4360; 0.0002 0.0058 0.6915; 0.1354 0.2637 0.6838; 0.9999 0.1658 0.9425; 0.1640 0.4208 0.9436; 0.0009 0.5023 0.1898; 0.1567 0.7518 0.1995; 0.9921 0.6611 0.4413; 0.1358 0.9046 0.4360; 0.9950 0.5032 0.6943; 0.1351 0.7546 0.6834; 0.9935 0.6585 0.9419; 0.1418 0.8979 0.9404; 0.3333 0.0016 0.2276; 0.5061 0.2499 0.2061; 0.3283 0.2035 0.4403; 0.5122 0.4236 0.4435; 0.3323 0.9617 0.7178; 0.5232 0.2398 0.6714; 0.3361 0.1995 0.9621; 0.4992 0.4309 0.9776; 0.3293 0.4927 0.2116; 0.5054 0.7510 0.1978; 0.3308 0.6746 0.4353; 0.5299 0.9043 0.4403; 0.3017 0.4937 0.6622; 0.5341 0.7467 0.6747; 0.3306 0.6601 0.9922; 0.5069 0.8785 0.9266; 0.6707 0.0012 0.2089; 0.8345 0.2477 0.1897; 0.6733 0.1651 0.4417; 0.8358 0.4125 0.4381; 0.6752 0.0001 0.6990; 0.8352 0.2523 0.6906; 0.6676 0.1989 0.9301; 0.8374 0.4173 0.9451; 0.6706 0.4979 0.1958; 0.8383 0.7533 0.1914; 0.6778 0.6626 0.4335; 0.8356 0.9159 0.4460; 0.6967 0.5118 0.6842; 0.8363 0.7528 0.6911; 0.6744 0.6589 0.9474; 0.8559 0.9026 0.9331"}}, "run_times": ["one phase's search with PET-MAD, and its r²SCAN+rVV10 relaxations in our DFT code, 2 runs (96 atoms): 182 to 288 s each on 8 vCPUs (AMD EPYC).", "r²SCAN+rVV10 relaxations and responses to fields and strains, for 1 phase, in our DFT code (96 atoms): 64 s on one H200.", "the phases relaxed again in r²SCAN, in our DFT code, with steps from PET-MAD (96 atoms): 53 s on 8 vCPUs (AMD EPYC).", "r²SCAN relaxations and responses to fields and strains, for 1 phase, in our DFT code (96 atoms): 45 s on one H200.", "the phases relaxed again in PBEsol, in our DFT code, with steps from PET-MAD (96 atoms): 54 s on 8 vCPUs (AMD EPYC).", "PBEsol relaxations and responses to fields and strains, for 1 phase, in our DFT code (96 atoms): 46 s on one H200.", "the phases relaxed again in LDA, in our DFT code, with steps from PET-MAD (96 atoms): 44 s on 8 vCPUs (AMD EPYC).", "LDA relaxations and responses to fields and strains, for 1 phase, in our DFT code (96 atoms): 43 s on one H200.", "HSE06 relaxations and responses to fields and strains, for 1 phase, in our DFT code (96 atoms): 141 s on one H200."]}